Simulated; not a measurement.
{"formula": "Ca2LaIn9", "space_group": "P4/mmm", "property": "relaxed structure and formation energy", "method": {"name": "r²SCAN", "program": "dft", "known_error": "On alloys and other crystals with few anions or none in our tests, it missed measured formation enthalpies by 0.05 eV per atom and volumes by 1.5% on average. Its competing phases and elements may have used any of our builds. Put on one zero, their energies agreed within 0.13 meV per atom in nine of ten, but about one magnetic run in fifty ended in another state."}, "notes": ["A learned potential took the relaxation's first steps, and DFT finished it. No distortion of lower symmetry was looked for, except any that an order of spins or orbitals brings, so the crystal may be unstable against one.", "The hull is built from a list of measured and predicted phases of these elements, in the same method. Most of those were relaxed by a learned potential and then loosely by DFT, which in a few left the potential's cell as it was.", "The states at the Fermi level are averaged over about 0.1 eV.", "A label such as In1 counts that element's sites, in the structure's order.", "The formation energy is relative to fcc Ca, double hcp La and tetragonal In.", "Our list of phases has no other structure of this formula, so none was compared."], "values": {"formation_energy_eV_per_atom": -0.468, "energy_above_hull_meV_per_atom": 32, "cohesive_energy_eV_per_atom": 2.94, "band_gap_eV": 0.0, "states_at_fermi_level_per_eV_per_atom": 0.46, "unenhanced_sommerfeld_coefficient_mJ_per_K2_per_mol_of_atoms": 1.09, "density_g_per_cm3": 6.63, "volume_Å3_per_atom": 26.14, "magnetic_order": "none", "dimensions_of_bonding": 3, "is_polar": false, "nearest_neighbours_Å": {"In–In": 3.28, "Ca–In": 3.3, "La–In": 3.33}, "neighbours": {"Ca": "12 In (4 at 3.30, 4 at 3.31 and 4 at 3.33 Å) [cuboctahedron]", "La": "12 In (4 at 3.33 and 8 at 3.39 Å) [cuboctahedron]", "In1": "4 La at 3.33 Å and 8 In at 3.39 Å [cuboctahedron]", "In2": "4 Ca at 3.30 Å and 8 In at 3.33 Å [cuboctahedron]", "In3": "8 In (4 at 3.28 and 4 at 3.33 Å) and 4 Ca at 3.33 Å [cuboctahedron]", "In4": "8 In (2 at 3.28, 4 at 3.33 and 2 at 3.39 Å), 2 Ca at 3.31 Å and 2 La at 3.39 Å [cuboctahedron]"}, "lowest_mixture_of_other_formulas": [{"formula": "CaIn2", "space_group": "P6_3/mmc", "share_of_atoms": 0.5, "formation_energy_eV_per_atom": -0.594, "structure_is_from": "the Materials Project"}, {"formula": "LaIn6", "space_group": "P4/nbm", "share_of_atoms": 0.389, "formation_energy_eV_per_atom": -0.353, "structure_is_by_analogy": true}, {"formula": "LaIn3", "space_group": "P6_3/mmc", "share_of_atoms": 0.111, "formation_energy_eV_per_atom": -0.598, "structure_is_by_analogy": true}], "energy_above_that_mixture_meV_per_atom": 32}, "structure": {"cell": {"a": 4.706, "c": 14.161}, "sites": [["Ca", "2g", 0, 0, 0.3361], ["La", "1a", 0, 0, 0], ["In", "1c", 0.5, 0.5, 0], ["In", "2e", 0, 0.5, 0.5], ["In", "2h", 0.5, 0.5, 0.3334], ["In", "4i", 0, 0.5, 0.1721]], "relaxed_in": "r²SCAN", "before_relaxation": {"source": "a calculated one from the Alexandria database", "space_group": "P4/mmm", "cell": {"a": 4.743, "c": 14.223}, "sites": [["Ca", "2g", 0, 0, 0.3363], ["La", "1a", 0, 0, 0], ["In", "1c", 0.5, 0.5, 0], ["In", "2e", 0, 0.5, 0.5], ["In", "2h", 0.5, 0.5, 0.3334], ["In", "4i", 0, 0.5, 0.1715]]}}, "notes_on_the_results": {"notes": ["The relaxed crystal is itself among the listed phases, one from Alexandria.", "No moments survive from a start with parallel spins."]}, "run_times": {"relaxation_and_ground_state": ["The learned potential PET-MAD, first guess at the structure, which DFT may not use (12 atoms): 11 s on 4 vCPUs (AMD EPYC).", "r²SCAN single point, 4 runs (12 atoms): from 11 s (128 k-points, light settings) to 22 s (288 k-points) on 4 vCPUs (AMD EPYC), summing to 70 s.", "r²SCAN relaxation (12 atoms, 128 k-points, 4 steps): 9 s on 16 vCPUs (AMD EPYC).", "r²SCAN single point with band energies (12 atoms, 144 k-points, bands at 102 k-points): 20 s on 16 vCPUs (AMD EPYC).", "Together these used 13 vCPU-minutes."]}}